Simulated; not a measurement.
{"formula": "Mg3ZrPt4", "space_group": "P4/mmm", "property": "relaxed structure and formation energy", "method": {"name": "r²SCAN", "program": "our DFT code", "known_error": "On alloys and other crystals with few anions or none in our tests, it missed measured formation enthalpies by 0.05 eV per atom and volumes by 1.5% on average. Its competing phases and elements may have used any of our builds. Put on one zero, their energies agreed within 0.13 meV per atom in nine of ten, but about one magnetic run in fifty ended in another state."}, "notes": ["The values with spin–orbit coupling rest on a further run, with no atom moved and the spins started along c. All the others leave it out. In our tests on six compounds, our DFT code and VASP differed by 0.01 eV per atom on average in the coupling's effect on the formation energy.", "The hull is built from a list of measured and predicted phases of these elements, in the same method. Most of those were relaxed by a learned potential and then loosely by DFT, which in a few left the potential's cell as it was.", "In our tests the cohesive energies of 22 transition metals missed by 0.4 eV per atom on average, and a compound carries its elements' errors in proportion.", "The states at the Fermi level are averaged over about 0.1 eV.", "A label such as Mg1 counts that element's sites, in the structure's order.", "The formation energy is relative to hcp Mg, ω-Zr (lower in r²SCAN than its usual form) and fcc Pt."], "caution": "Some of these results are doubtful; see the notes after them.", "values": {"formation_energy_eV_per_atom": -0.937, "energy_above_hull_meV_per_atom": 48, "cohesive_energy_eV_per_atom": 5.13, "band_gap_eV": 0.0, "states_at_fermi_level_per_eV_per_atom": 0.33, "unenhanced_sommerfeld_coefficient_mJ_per_K2_per_mol_of_atoms": 0.77, "density_g_per_cm3": 12.15, "volume_Å3_per_atom": 16.13, "magnetic_order": "antiferromagnetic", "kind_of_order_is_decided_in_this_method": false, "net_moment_μB_per_formula_unit": 0.0, "formation_energy_with_spin_orbit_eV_per_atom": -0.904, "band_gap_with_spin_orbit_eV": 0.0, "states_at_fermi_level_with_spin_orbit_per_eV_per_atom": 0.34, "dimensions_of_bonding": 3, "is_polar": false, "nearest_neighbours_Å": {"Mg–Pt": 2.72, "Zr–Pt": 2.88}, "neighbours": {"Mg1": "8 Pt at 2.72 Å and 4 Mg at 3.04 Å", "Mg2": "8 Pt (4 at 2.72 and 4 at 2.76 Å) and 4 Mg at 3.04 Å", "Zr": "8 Pt at 2.88 Å and 4 Zr at 3.04 Å [cuboctahedron]", "Pt1": "8 Mg at 2.72 Å and 4 Pt at 3.04 Å", "Pt2": "4 Mg at 2.76 Å, 4 Zr at 2.88 Å and 4 Pt at 3.04 Å"}, "shortest_distances_of_other_pairs_Å": {"Mg–Zr": 3.64}, "lowest_mixture_of_other_formulas": [{"formula": "MgPt", "space_group": "P4/mmm", "share_of_atoms": 0.75, "formation_energy_eV_per_atom": -0.912, "structure_is_by_analogy": true}, {"formula": "ZrPt", "space_group": "Cmcm", "share_of_atoms": 0.25, "formation_energy_eV_per_atom": -1.207, "structure_is_from": "the Materials Project"}], "energy_above_that_mixture_meV_per_atom": 48}, "structure": {"cell": {"a": 3.045, "c": 13.92}, "sites": [["Mg", "1a", 0, 0, 0], ["Mg", "2g", 0, 0, 0.2386], ["Zr", "1b", 0, 0, 0.5], ["Pt", "2h", 0.5, 0.5, 0.1196], ["Pt", "2h", 0.5, 0.5, 0.3629]], "relaxed_in": "r²SCAN", "before_relaxation": {"source": "a guess, made by putting other elements into a known structure and scaling its cell", "space_group": "P4/mmm", "cell": {"a": 3.013, "c": 14.593}, "sites": [["Mg", "1a", 0, 0, 0], ["Mg", "2g", 0, 0, 0.2478], ["Zr", "1b", 0, 0, 0.5], ["Pt", "2h", 0.5, 0.5, 0.1246], ["Pt", "2h", 0.5, 0.5, 0.3791]]}}, "notes_on_the_results": {"notes": ["DFT reaches this structure both by itself and after a learned potential has taken the relaxation's first steps. No distortion of lower symmetry was looked for, except any that an order of spins or orbitals brings, so the crystal may be unstable against one.", "Another structure of this formula, one from Alexandria in space group Pmma, lies 41 meV per atom below the crystal. That structure has a formation energy of −0.979 eV per atom and 16.4 Å³ per atom, and is listed with 16 atoms in its primitive cell. On its own mesh of k-points, that structure's gap is zero in r²SCAN.", "The magnetic order is undecided, since the lowest states are too close to rank with confidence. DFT often gives a metal weak moments that the real one lacks, so this one's may not be real."]}, "run_times": {"relaxation_and_ground_state": ["The learned potential PET-MAD, first guess at the structure, which DFT may not use (8 atoms): 11 s on 4 vCPUs (AMD EPYC).", "Our DFT code, r²SCAN single point, 20 runs: from 5 s (8 atoms, 256 k-points, light settings) to 47 s (16 atoms, 128 k-points, spin-polarised, light settings) on 4 vCPUs, summing to 7.0 min.", "Our DFT code, r²SCAN single point, 8 runs (spin-polarised): from 8 s to 29 s (both of those: 16 atoms, 128 k-points, light settings) on 16 vCPUs, summing to 2.3 min.", "Our DFT code, r²SCAN relaxation, 2 runs (8 atoms): 23 s (128 k-points, spin-polarised, 5 steps) and 38 s (288 k-points, 12 steps) on 4 vCPUs (Intel Xeon).", "Our DFT code, r²SCAN relaxation, 2 runs (8 atoms, spin-polarised, 5 steps): 14 s (288 k-points) and 29 s (676 k-points) on 16 vCPUs.", "Our DFT code, r²SCAN single point with band energies (16 atoms, 338 k-points, bands at 120 k-points, spin-polarised): 30 s on 16 vCPUs (AMD EPYC).", "Our DFT code, r²SCAN single point with density of states (16 atoms, 98 k-points, 784-point k-mesh for the density of states, spin-polarised): 14 s on 16 vCPUs (AMD EPYC).", "Our DFT code, r²SCAN+SOC single point with density of states (16 atoms, 98 k-points, 784-point k-mesh for the density of states): 46 s on 16 vCPUs (AMD EPYC).", "Together these used 1.8 vCPU-hours."]}}